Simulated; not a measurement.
{"formula": "SiC", "space_group": "F-43m", "property": "point defect", "of": {"defect": "N on C's site"}, "method": {"name": "r²SCAN supercell at one k-point, searched from several starting structures in PBEsol, corrected for its size, and set against HSE06's band edges, with the energies of the states that are stable or nearly so from a larger supercell of 144 atoms", "program": "VASP 6.6.1, with our DFT code for the band edges and the permittivity, and pydefect 0.10.1 for the correction", "known_error": "Twenty donors' levels were 0.15 eV from measured ones on average, but the seven deeper than 0.1 eV were 0.4 off and the worst 1.4; formation energies were 0.5 eV off for Schottky and Frenkel pairs, nearly all in halides, and a like calculation of neutral oxygen vacancies was 0.8 eV off; those tests had no larger supercell."}, "notes": ["Charges from +1 to −1 were calculated, in a supercell of 72 atoms whose images lie 9.7 Å apart. There, at one mean-value k-point, away from Γ, VASP relaxed seven defect structures with PBEsol, and then, with r²SCAN, the best at each charge that the defect held. A relaxation stops, often at its first step in the second functional, once it is predicted to gain under 4 meV more in the first or 8 meV in the second, and that gain is counted. One that runs out of steps may have up to 50 meV left. The size correction (after Kumagai and Oba) uses a static permittivity of 9.8.", "A DX centre isn't ruled out, since the search has missed that deep state of charge −1 in other such donors. Only the nearest neighbours are listed, so longer bonds may be left out.", "The remaining notes are on the crystal's structure and ground state.", "The gap in r²SCAN is typically 20 to 30% too narrow, by our tests."], "caution": "The crystal's structure or ground state is in some doubt; see the notes after the results.", "structure": {"cell": {"a": 4.356}, "sites": [["Si", "4a", 0, 0, 0], ["C", "4c", 0.25, 0.25, 0.25]], "relaxed_in": "r²SCAN", "starting_structure": "a measured one from the Crystallography Open Database"}, "values": {"host_band_gap_eV": 2.23, "stable_charges": [1, 0], "further_charges_may_be_stable": true, "transition_levels": [{"charges": "+1/0", "above_valence_band_eV": 2.19, "below_conduction_band_eV": 0.04, "kind": "shallow donor"}], "formation_energy_with_fermi_level_at_valence_band_top_eV": {"+1": -1.34, "0": 0.85}, "formation_energy_with_fermi_level_in_mid_gap_eV": -0.22, "growth_for_these_energies": {"favours_the_defect": "most", "chemical_potentials_from_elements_at_0_K_eV": {"N": -2.25, "C": -0.6}, "in_equilibrium_with": ["elemental Si", "solid Si₃N₄ from the Materials Project"]}}, "measured": ["Measured on SiC (3C, F-43m): defect level below the conduction band 48 meV (for N, donor, C site, Hall effect).", "Measured on SiC (3C, F-43m): defect level below the conduction band 54 meV (for N, donor, k site).", "Measured on SiC (3C, F-43m): defect level below the conduction band 50 meV (for N, 300 K, donor, shallowest reported).", "Measured on SiC (3C, F-43m): defect level below the conduction band 48 meV, or 0.048 eV (for N, donor, Hall effect).", "Measured on SiC (3C, F-43m): defect level below the conduction band 0.053 eV (for N, donor, optical ionisation energy)."], "ground_state": {"method": "r²SCAN", "program": "our DFT code", "energy_above_hull_meV_per_atom": 0, "magnetic_order": "none"}, "notes_on_the_results": {"notes": ["Aligned by the mean electrostatic potential, HSE06's valence-band top lies 0.50 eV below r²SCAN's, and its conduction-band bottom 0.01 eV above r²SCAN's, whose gap is 1.72 eV with the supercell's settings. Unless it is said below, a deep level stays put while those edges move, so its depth changes by that edge's shift.", "With r²SCAN, VASP also relaxed the states that are stable or nearly so in a larger supercell, of 144 atoms whose images lie 12.7 Å apart, and corrected them likewise. That changed their energies by 0.00 eV at +1. The results include those changes, while the structures and any other state's energy are the first cell's. Counting from the valence-band top, the first cell alone gave (+1/0) shallow, about 0.042 eV from the conduction-band bottom by a hydrogen-like model.", "The level (+1/0) is shallow: no deeper state of its electron was found by a search that began in PBEsol, and a hydrogen-like model with a calculated band mass of 0.29 free-electron masses binds it by roughly 0.042 eV.", "At a charge of +1, it has 4 Si at 1.91 Å, where C had 4 Si at 1.89 Å.", "N₂ is taken as no richer than at 1000 K and 1 bar, and all else is at 0 K. With the Fermi level less than 1.34 eV above the valence-band top its energy is below zero, so it would form until it had pushed the Fermi level back.", "The remaining notes are on the crystal's structure and ground state.", "One structure of this formula that might lie lower, SiC (space group R3m, with 98 atoms in its primitive cell), went uncalculated, so the energy above the hull may be too low."]}, "run_times": {"this_property": ["Our DFT code, r²SCAN single point (2 atoms, 432 k-points): 3 s on 4 vCPUs (AMD EPYC).", "Our DFT code, HSE06 single point with band energies (2 atoms, 432 k-points, bands at 1 k-point): 4 s on 16 vCPUs (AMD EPYC).", "Our DFT code, r²SCAN single point with band energies (2 atoms, 10×10×10 k-mesh, bands at 4 k-points): 3 s on 4 vCPUs (AMD EPYC).", "Our DFT code, r²SCAN DFPT Γ-point phonons, permittivity and Born charges with their ground state (2 atoms, 432 k-points, 432-point k-mesh for the density and further k-points of its own for the field's response): 5 s on 4 vCPUs (AMD EPYC).", "pydefect, finite-size charge corrections, 7 runs: 2 to 4 s each on 4 vCPUs, summing to 19 s.", "Its runs, timed or not, include those on the perfect crystal, and any on an element, but not those behind its hull of competing phases."]}}